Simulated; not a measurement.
{"formula": "DyAu2Si2", "space_group": "I4/mmm", "property": "phonon-limited electrical resistivity", "method": {"name": "Harmonic phonons and their coupling to the electrons by linear response in r²SCAN, without spin–orbit coupling, and then the Boltzmann equation, whose result our own script scales to the converged plasma energy", "program": "our DFT code", "known_error": "In our tests it gave 0.35 to 1.6 times the measured resistivities of 37 compounds, and typically 0.85 times, but no crystal in those tests has 4f moments."}, "notes": ["The mesh of phonons stands for a supercell 12 Å wide. The electrons' smearing of 0.4 eV, with which the phonons were calculated, can hide a weak charge-density wave. For the sums over the Fermi surface, the phonons and their coupling were interpolated onto a much denser mesh.", "The resistivity that is given without an axis is the inverse of the conductivity's mean over directions, the mean free path is a mean too, and the plasma energy a root mean square.", "The 4f moments of Dy, which would scatter the carriers too, are left out. Spin–orbit coupling is left out, which may matter with Au.", "In our tests on 20 superconductors, λ in r²SCAN was typically 1.5 times the value inferred from experiment.", "The remaining notes are on the crystal's structure and ground state.", "Dy is calculated as trivalent, with its 4f electrons held in the core, so their moment and levels are left out. Its PAW file is pslibrary's, regenerated with an added f projector that was set by agreement with VASP.", "The ground state's values with spin–orbit coupling are our DFT code's without it, plus the changes that VASP finds in r²SCAN, since our DFT code can't add it with our PAW files that hold 4f electrons in the core."], "caution": "Some of these results are doubtful; see the notes after them.", "values": {"resistivity_300K_microohm_cm": 19, "resistivity_by_axis_300K_microohm_cm": {"a": 19, "c": 18}, "resistivity_rise_300K_percent_per_K": 0.36, "resistivity_77K_microohm_cm": 3.5, "resistivity_of_8nm_wire_along_best_of_three_axes_300K_microohm_cm": 35, "current_weighted_mean_free_path_300K_nm": 9.8, "drude_lifetime_300K_fs": 10, "electronic_thermal_conductivity_by_wiedemann_franz_300K_W_per_m_K": 40, "plasma_energy_eV": 5.1, "plasma_energy_by_axis_eV": {"a": 5.1, "c": 5.0}, "root_mean_square_fermi_speed_1e6_m_per_s": 0.86, "states_of_both_spins_at_fermi_level_per_eV_per_atom": 0.24, "electron_phonon_coupling_lambda": 0.41, "transport_electron_phonon_coupling": 0.42, "phonon_energy_below_which_half_of_the_transport_coupling_lies_meV": 9.8, "phonon_energy_below_which_half_of_the_resistivity_at_77K_lies_meV": 8.6}, "structure": {"cell": {"a": 4.24, "c": 10.166}, "sites": [["Dy", "2a", 0, 0, 0], ["Au", "4d", 0, 0.5, 0.25], ["Si", "4e", 0, 0, 0.3876]], "relaxed_in": "r²SCAN", "starting_structure": "a measured one from the Crystallography Open Database"}, "ground_state": {"method": "r²SCAN", "program": "our DFT code", "energy_above_hull_meV_per_atom": 7, "magnetic_order_without_4f_moments": "none"}, "notes_on_the_results": {"notes": ["The density of states is averaged over much less than 0.1 eV, and a mean over that range differs from it.", "In μΩ cm, the resistivity is 1207 times the transport coupling, λ_tr, over the square of the plasma energy in eV, times 0.96 for how fully 300 K excites the phonons, and times 0.98 for the rest: the current favours the states that scatter least, and the bands change within kT of the Fermi level. The rise with temperature and the value at 77 K are by Ziman's formula, which at 77 K lay 10 to 80% above the full Boltzmann equation in our tests.", "The wire is a square one along c, the best of three directions at right angles, whose walls scatter every electron diffusely. Wires in other directions may differ: in our two tests on cubic metals, they gave up to 7% more in NiAl, and about twice as much in ReO₃.", "The mean free path isn't scaled to the converged plasma energy, and its convergence with the mesh for the Fermi surface wasn't checked. With an eighth of the points on the mesh for the Fermi surface, the resistivity comes out within 1%, and the wire's differs by 1%. The full mesh's density of states is within 3% of the converged one. The phonons' own mesh wasn't refined. At q = (0.5, 0, 0.5) in the reciprocal axes of the cell that is given, where a distortion would double the primitive cell, the phonons are merely interpolated, so an instability there could be missed."]}, "run_times": {"this_property": ["Our DFT code, r²SCAN single point, 2 runs (5 atoms): 6 s (128 k-points) and 8 s (972 k-points) on 4 vCPUs (Intel Xeon).", "Our DFT code, r²SCAN relaxation (5 atoms, 400 k-points, 2 steps): 7 s on 4 vCPUs (Intel Xeon).", "Our DFT code, r²SCAN DFPT electron–phonon coupling with its ground state, Boltzmann resistivity and Eliashberg equations (5 atoms, 432 k-points, 16-point q-mesh, 8,192-point fine k- and q-mesh): 42 min on 16 vCPUs (Intel Xeon).", "Together these used 11 vCPU-hours."]}}